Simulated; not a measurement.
{"formula": "Ag3Hg2In3Te8", "space_group": "P-4", "property": "dielectric response", "method": {"name": "r²SCAN perturbation theory for the field, and r²SCAN+rVV10 finite displacements for the vibrations, at 0 K", "program": "dft", "known_error": "In our tests against measurements, in r²SCAN, electronic permittivities were typically 5% off (81 crystals)."}, "notes": ["The remaining notes are on the crystal's structure and ground state.", "The ground state's band edges weren't searched for again with spin–orbit coupling, so its gap with that may be too wide. The ground state's two gaps alone don't show whether spin–orbit coupling has inverted the bands.", "r²SCAN+rVV10 puts Cu's and Ag's filled d levels too high, so such a compound's gap is typically 0.6 to 1.1 eV too narrow, and can close.", "With spin–orbit coupling a gap in r²SCAN+rVV10 is usually too narrow, unless the bands are inverted, so it needn't be nearer the real one than the gap without."], "caution": "Some of these results are doubtful; see the notes after them.", "structure": {"cell": {"a": 6.488, "c": 12.83}, "sites": [["Ag", "1a", 0, 0, 0], ["Ag", "2g", 0, 0.5, 0.2454], ["Hg", "1b", 0, 0, 0.5], ["Hg", "1d", 0.5, 0.5, 0.5], ["In", "1c", 0.5, 0.5, 0], ["In", "2g", 0, 0.5, 0.7504], ["Te", "4h", 0.2463, 0.2478, 0.1237], ["Te", "4h", 0.2452, 0.747, 0.3711]], "relaxed_in": "r²SCAN+rVV10", "starting_structure": "a calculated one from the Materials Project"}, "values": {"static_permittivity": null, "electronic_permittivity": null, "ionic_permittivity": null, "refractive_index": null, "principal_refractive_indices": null, "birefringence": null, "reflectance_below_the_gap": null, "electronic_polarisability_Å3_per_formula_unit": null, "static_permittivity_tensor": null, "electronic_permittivity_tensor": null, "born_charges_e": null, "infrared_active_frequencies_cm-1": null, "permittivity_that_each_adds": null, "other_optical_frequencies_cm-1": null, "highest_polar_longitudinal_frequency_cm-1": null}, "ground_state": {"method": "r²SCAN+rVV10", "program": "dft", "energy_above_hull_meV_per_atom": 3, "magnetic_order": "none"}, "notes_on_the_results": {"notes": ["The numbers that follow are only as calculated, and are too unsure to count as results. In r²SCAN+rVV10 the least direct gap is only 0.27 eV, under our limit of 0.3 eV, below which the response to a field may not be converged.", "Electronic permittivity ε∞, with the ions held: 11.20 in the plane of a and b and 11.37 along c, with a mean of 11.26. Well below the gap and above the vibrations, the mean gives a refractive index of 3.355, and the birefringence is 0.026, with the higher index for a field along c. The least direct gap is only 0.27 eV in r²SCAN+rVV10, whose gaps are usually too narrow, so the electronic permittivity and the figures that grow with it may be too large. In our tests r²SCAN's ε∞ was 7% above measurement in GaAs, but 29% in Cu₂O, whose band edge has d states.", "Born charges in e, as means over directions, with their range over an element's sites: Ag +1.21 to +1.22, Hg +2.81 to +2.87, In +2.81 to +2.87, Te −2.37 to −2.08.", "Static permittivity, with the ions free and the cell held: 15.7 in the plane of a and b and 14.9 along c, with a mean of 15.5. Of the 4.21 that the ions add to the mean permittivity, 0.88 comes from the vibration at 121 cm⁻¹ (kinetic energy 67% Te and 21% Hg), 0.60 from that at 128 cm⁻¹ (56% Te and 29% Ag) and 0.58 from that at 19 cm⁻¹ (42% Hg, 30% Te and 25% Ag). The polar vibrations' mean frequency, weighted by what each adds and taken over inverse squares, is 40 cm⁻¹.", "Optical vibrations at Γ, without the longitudinal shift, run from 16 to 172 cm⁻¹, and number 45. The lowest optical vibration's kinetic energy is 76% Hg and 22% Te, and the highest one's 51% In and 49% Te. With the field that a long polar wave brings, the highest frequency in any direction is 175 cm⁻¹, and that vibration's kinetic energy is 57% In and 42% Te.", "The lowest frequency is too near zero to tell whether the crystal would distort, since for such a vibration a real one under 20 cm⁻¹ can't be told from an imaginary one.", "Spin–orbit coupling more than halves the gap in r²SCAN+rVV10, so these values, which leave it out, may be far off."]}, "run_times": {"this_property": ["r²SCAN+rVV10 finite-difference Γ-point phonons with their ground state (16 atoms, 64 k-points): 6.6 min on 16 vCPUs (AMD EPYC).", "r²SCAN DFPT permittivity and Born charges with their ground state (16 atoms, 64 k-points, further k-points of its own for the field's response): 7.0 min on 16 vCPUs (AMD EPYC).", "Together these used 3.6 vCPU-hours."]}}